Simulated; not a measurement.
{"formula": "KTaP2O6(P2O7)", "space_group": "P2_12_12_1", "property": "point defect", "of": {"defect": "interstitial K"}, "method": {"name": "HSE06 supercell at one k-point, with the atoms held where r²SCAN left them after a search in PBEsol, and corrected for its size", "program": "VASP 6.6.1, with our DFT code for the band gap and the permittivities, and pydefect 0.10.1 for the correction"}, "notes": ["Charges from +1 to −1 were calculated, in a supercell of 152 atoms whose images lie 11.0 Å apart. There, at one mean-value k-point, away from Γ, VASP relaxed six defect structures with PBEsol, and then, with r²SCAN, the best at each charge that the defect held. A relaxation stops, often at its first step in the second functional, once it is predicted to gain under 4 meV more in the first or 8 meV in the second, and that gain is counted. One that runs out of steps may have up to 50 meV left. The size correction (after Kumagai and Oba) uses a static permittivity of 6.5 to 8.0 by axis.", "Only its likeliest places were calculated, so a lower one may have been missed. Only the nearest neighbours are listed, so longer bonds may be left out.", "In such a compound of Ta, HSE06's gap may be too wide as well as too narrow, and the levels' depths err with it.", "The remaining notes are on the crystal's structure and ground state.", "In a wide-gap oxide of Ti, V, Nb, Ta, Mo or W, the gap in r²SCAN is typically 0 to 15% below the measured edge of absorption, by our tests.", "With spin–orbit coupling a gap in r²SCAN is usually too narrow, so it needn't be nearer the real one than the gap without."], "caution": "The crystal's structure or ground state is in some doubt; see the notes after the results.", "values": {"host_band_gap_eV": 5.43, "stable_charges": [1, 0], "further_charges_may_be_stable": true, "transition_levels": [{"charges": "+1/0", "above_valence_band_eV": 4.78, "below_conduction_band_eV": 0.65}]}, "structure": {"cell": {"a": 7.072, "b": 8.453, "c": 17.972}, "sites": [["K", "4a", 0.2402, 0.2006, 0.024], ["Ta", "4a", 0.2273, 0.7812, 0.7906], ["P", "4a", 0.0587, 0.7868, 0.073], ["P", "4a", 0.0803, 0.3921, 0.5729], ["P", "4a", 0.0992, 0.8418, 0.3207], ["P", "4a", 0.0984, 0.4005, 0.8344], ["O", "4a", 0.0083, 0.2688, 0.5119], ["O", "4a", 0.0052, 0.8328, 0.8542], ["O", "4a", 0.042, 0.557, 0.5543], ["O", "4a", 0.0523, 0.8414, 0.4], ["O", "4a", 0.0683, 0.3005, 0.2317], ["O", "4a", 0.0833, 0.8321, 0.7022], ["O", "4a", 0.0989, 0.399, 0.9158], ["O", "4a", 0.1168, 0.2394, 0.3828], ["O", "4a", 0.1346, 0.563, 0.7976], ["O", "4a", 0.15, 0.9361, 0.0919], ["O", "4a", 0.185, 0.9974, 0.2905], ["O", "4a", 0.1978, 0.6384, 0.0787], ["O", "4a", 0.2436, 0.7075, 0.2961]], "relaxed_in": "r²SCAN", "starting_structure": "a calculated one from the Materials Project"}, "ground_state": {"method": "r²SCAN", "program": "our DFT code", "energy_above_hull_meV_per_atom": 0, "magnetic_order": "none"}, "notes_on_the_results": {"notes": ["VASP then ran HSE06 on two of the defect's structures and on the perfect cell, with the atoms held. Those are the states that were stable in r²SCAN or might become so, and the hybrid hasn't tested any other charge. The valence-band top is the perfect cell's highest level, moved by r²SCAN's step from its k-point to the true top, and the gap of 5.4 eV is HSE06's by our DFT code. These values leave out spin–orbit coupling, which narrows the ground state's gap by 0.11 eV.", "As the Fermi level rises through the gap, the defect's charge goes from +1 to 0. (+1/0) lies 4.78 eV above the valence-band top and 0.65 eV below the conduction-band bottom. No negative state was found to be stable in the gap (but no starting structure put a second electron into the first one's distortion).", "Counting from the valence-band top, the study from r²SCAN's energies, in the same gap, has (+1/0) at 4.06 eV. That study's energy at a charge of 0 isn't plain r²SCAN's, whose self-interaction tends to spread a carrier. The trapped electron's energy is taken from its orbital, as calculated in the same structure without that carrier.", "At a charge of +1, it has 6 O at 2.44 to 2.77 Å, and 3 O atoms have moved 0.9 to 1.1 Å off their sites. At a charge of 0, with one unpaired electron and 91% of the atoms' spin on one Ta, it has 6 O at 2.49 to 2.71 Å, and 3 O atoms have moved 1.0 to 1.2 Å off their sites.", "With self-interaction taken out, the study in r²SCAN traps an electron 1.37 eV from the conduction-band bottom, at a charge of 0. Methods can differ by half an eV or more on such a carrier, even on one structure.", "The remaining notes are on the crystal's structure and ground state.", "The ground state's band edges weren't searched for again with spin–orbit coupling, so its gap with that may be too wide."], "on_the_method": {"known_error": "This sort of defect wasn't checked systematically, but donors' levels deeper than 0.1 eV were 0.3 eV from measured ones on average, and anion vacancies' 0.5 eV."}}, "run_times": {"this_property": ["Our DFT code, HSE06 single point with band energies (76 atoms, 9 k-points, bands at 1 k-point): 7.1 min on 32 vCPUs (AMD EPYC).", "Our DFT code, r²SCAN single point with band energies (76 atoms, 16 k-points, bands at 4 k-points): 94 s on 16 vCPUs (Intel Xeon).", "Our DFT code, r²SCAN DFPT Γ-point phonons, permittivity and Born charges with their ground state (76 atoms, 8 k-points, further k-points of its own for the field's response): 23 min on 16 vCPUs (Intel Xeon).", "pydefect, finite-size charge corrections, 14 runs: 2 to 9 s each on 4 vCPUs, summing to 49 s.", "Its runs, timed or not, include those on the perfect crystal, and the semilocal search for the defect's structures."]}}